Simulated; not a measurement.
{"material": "I4₁md NbAs(001) on Pbcn Mo₂C(111)", "family": "joints between two conductors", "design": {"substrate": "Mo2C", "film": "NbAs", "fit": 1}, "method": "One abrupt interface between two stoichiometric slabs in vacuum, at 0 K, with the film strained to the substrate. Indices are on the axes of each space group's standard setting. Each crystal was relaxed beforehand in r²SCAN+rVV10 in VASP. The learned potential PET-MAD ranked its faces and endings, and with D3 chose the arrangement, and but for magnetic metals and some other magnets set the film's thinning and inner displacements and each slab's far face, which DFT holds as they are. On earlier builds of our DFT code (PAW, 480 eV, dipole correction), r²SCAN+rVV10 first relaxed up to 6 Å on each side of the interface, and the same atoms of each slab alone, for up to three pairs of endings. The reported pair is the one that then had the highest work of separation less the cost of its two cuts, which is the potential's. The (001) of NbAs is cut with its metal outermost. Wherever its bare slab's outer plane isn't yet wholly of As, the method starts that slab again with its outer bilayer slid and turned over, so that each Nb lies over an atom of As in the next bilayer, and each As over one of Nb. The film is then joined to the substrate again. PET-MAD, with D3, tries 48 placings of the two relaxed slabs as rigid bodies, and r²SCAN+rVV10 relaxes the best. That cell ends 0.22 J/m² above the first, so the first is reported. In the reported joined cell, NbAs's outer plane is still wholly of Nb. The other bare slab is the search's own, and may not be its lowest.", "check_against_measurements": {"summary": "The works were compared with published values for 30 pairs. The 6 pairs of solid elements, whose values rest on estimated surface energies, were 0.27 J/m² off (root mean square), but the 24 of a metal on a carbide, nitride or boride, mostly measured as liquid drops and then raised by 28% (the median by which the solid metals' calculated surface energies exceed their liquids' measured surface tensions), were 1.3 J/m² too high on average, and their differences hardly beat predicting none (1.15 against 1.26 J/m²). The work functions of 41 faces, nearly all of elements, were 0.31 eV off, and 0.11 eV too low on average. Works between other compounds, and the distance, are unchecked. About a fifth of the library was added after this comparison: most of its magnets, ordered alloys and semimetals, every crystal of over 24 atoms, and those with Pr, Nd or a noble gas.", "properties": {"work of separation": {"bar": "missed, with an error in a change of 1.18 J/m², against a bar of 0.45 and 1.44 for predicting no change", "least_change_taken_as_resolved": "1.45 J/m²"}, "contact potential": {"bar": "missed, with an error in a change of 0.41 eV, against a bar of 0.30 and 0.82 for predicting no change", "least_change_taken_as_resolved": "0.45 eV"}}}, "warnings": ["Nothing tests how far the two crystals would react in time, or whether this interface could be grown. Other faces, endings or oxygen contents can give very different values."], "caution": "Some of these results are doubtful; see the notes after them.", "substrate": {"formula": "Mo2C", "space_group": "Pbcn", "lattice_lengths_A": [4.721, 6.046, 5.207], "face": "(111)", "cells_in_the_ending": 1, "outer_planes_before_relaxing": "Mo, Mo₂ at 0.6 Å, MoC₂ at 1.1 Å, MoC₂ at 1.7 Å (the cut goes through a plane of Mo₂, and leaves it partly filled, with Mo)", "on_the_relaxed_bare_face": "each element's outermost atom lies at a depth of 0.0 Å for Mo and 0.6 Å for C", "bare_work_function_eV": 4.0}, "film": {"formula": "NbAs", "space_group": "I4_1md", "lattice_lengths_A": [3.454, 3.454, 11.718], "face": "(001)", "cells_in_the_ending": 1, "outer_planes_before_relaxing": "Nb, As at 1.0 Å, Nb at 2.9 Å", "on_the_relaxed_bare_face": "each element's outermost atom lies at a depth of 0.0 Å for As and 1.0 Å for Nb", "note": "The lattice lengths are the unstrained crystal's, and the bare levels the strained film's.", "bare_work_function_eV": 4.5}, "fit": "4 cells of NbAs(001) on 1 of Mo₂C(111), with [100] along [10-1], in 49.1 Å² and 80 atoms; the film is strained by +4.0% and −1.0% in the plane and −1.2% along its normal", "values": {"work_of_separation_J_per_m2": 2.84, "shortest_distance_across_A": 2.19, "contact_potential_eV": 0.51}, "standard_errors": {"work_of_separation_J_per_m2": 0.01, "shortest_distance_across_A": 0.02, "contact_potential_eV": 0.07}, "definitions": {"work_of_separation_J_per_m2": "The energy to part the interface into two relaxed slabs, with the film still strained.", "shortest_distance_across_A": "The shortest distance between an atom of the substrate and one of the film.", "contact_potential_eV": "The film's work function less the substrate's, on the bare faces that join.", "standard_errors": "Rough allowances for tied endings, a field in a slab, charge in r²SCAN's bands or a semimetal's gap on the k-mesh. They aren't statistical, and leave out the method's own error."}, "search": ["the learned potential PET-MAD, with D3's dispersion, relaxed 30 placings of 3 pairs of endings, and has a work of separation of 4.83 J/m² for this one, against its own bare slabs", "Mo₂C ends, before relaxing and in one cell of its face, in Mo, Mo₂ at 0.6 Å, MoC₂ at 1.1 Å, MoC₂ at 1.7 Å (the cut goes through a plane of Mo₂, and leaves it partly filled, with Mo)", "NbAs ends, before relaxing and in one cell of its face, in Nb, As at 1.0 Å, Nb at 2.9 Å"], "other_endings": ["ranked 0.07 J/m² behind, before the first pair was started again, was the pair with Mo₂C ending in Mo₂, Mo₂ at 0.9 Å, MoC₂ at 1.3 Å, MoC₂ at 2.0 Å", "ranked 0.37 J/m² behind, before the first pair was started again, was the pair with Mo₂C ending in Mo₂, MoC₂ at 0.6 Å, MoC₂ at 1.2 Å, Mo₂ at 1.6 Å", "only the first pair of endings was started again, so the others' values aren't given", "another pair of endings tied with the first, in that ranking or in the potential's alone"], "bonding": "shortest distance across 2.19 Å (Nb–C, the film's atom first); contacts within 1.17 times their covalent radii and 0.7 Å of both atoms' shortest: Nb–C 4.1 per nm² at 2.19–2.33 Å, As–Mo 4.1 per nm² at 2.52–2.70 Å, Nb–Mo 14.3 per nm² at 2.60–3.03 Å", "structure": {"cell_A": [[7.029, 0.0, 0.0], [-3.171, 6.985, 0.0], [0.0, 0.0, 35.84]], "symbols": "Mo Mo Mo C C Mo Mo C C Mo Mo Mo Mo Mo Mo C C Mo Mo C C Mo Mo Mo Mo Mo Mo C C Mo Mo C C Mo Mo Mo Mo Mo Mo C C Mo Mo C C Mo Mo Mo As Nb As Nb As Nb As Nb As Nb As Nb As Nb As Nb As Nb As Nb As Nb As Nb As Nb As Nb As Nb As Nb", "substrate_atoms": 48, "positions_from_the_learned_potential_A": [[4.13, 2.59, 6.74], [-0.14, 2.23, 7.26], [2.11, 0.34, 7.48], [-1.48, 3.86, 7.36], [0.08, 0.13, 7.35], [5.08, 0.1, 7.88], [4.03, 5.16, 8.07], [3.57, 1.56, 8.32], [1.96, 5.04, 8.14], [-0.09, 4.96, 8.46], [2.06, 3.03, 8.68], [5.08, 2.7, 9.28], [0.23, 0.84, 9.51], [3.09, 0.54, 10.06], [2.13, 5.6, 10.3], [1.65, 2.02, 10.5], [0.05, 5.46, 10.5], [-2.03, 5.32, 10.7], [0.21, 3.44, 11.07], [3.58, 6.79, 11.28], [5.16, 3.3, 11.29], [3.08, 3.18, 11.5], [5.3, 1.24, 11.77], [1.19, 0.94, 12.26], [0.19, 6.07, 12.52], [3.11, 5.77, 13.03], [-1.72, 3.81, 13.3], [4.83, 0.21, 13.54], [3.23, 3.69, 13.51], [1.15, 3.54, 13.71], [3.38, 1.66, 14.11], [-0.26, 4.99, 14.27], [1.3, 1.54, 14.32], [6.25, 1.41, 14.58], [-1.73, 6.45, 14.68], [1.19, 6.12, 15.28], [3.32, 4.27, 15.52], [-0.69, 3.95, 16.07], [1.44, 2.03, 16.39], [-2.2, 5.45, 16.39], [-0.6, 1.93, 16.76], [4.33, 1.73, 16.76], [3.34, 6.85, 16.99], [2.9, 3.2, 17.32], [1.33, 6.74, 17.43], [-0.73, 6.63, 17.3], [1.43, 4.66, 17.76], [4.44, 4.39, 18.04], [-0.62, 4.19, 29.1], [4.57, 2.45, 28.18], [-0.71, 2.45, 26.19], [4.65, 4.2, 25.24], [4.55, 2.46, 23.31], [-0.61, 4.19, 22.35], [1.16, 4.06, 20.34], [-0.57, 5.87, 19.75], [2.89, 4.19, 29.1], [1.05, 2.45, 28.18], [2.81, 2.45, 26.19], [1.13, 4.2, 25.24], [1.04, 2.46, 23.31], [2.86, 4.18, 22.34], [4.65, 4.03, 20.49], [2.98, 5.99, 19.71], [2.72, 0.7, 29.1], [-2.29, 5.94, 28.18], [-0.54, 5.94, 26.19], [0.96, 0.71, 25.24], [-2.3, 5.94, 23.29], [2.71, 0.72, 22.37], [4.46, 0.75, 20.43], [2.75, 2.28, 19.3], [6.23, 0.7, 29.1], [1.22, 5.94, 28.18], [2.98, 5.94, 26.19], [4.48, 0.71, 25.24], [1.21, 5.94, 23.29], [6.24, 0.72, 22.38], [0.93, 0.75, 20.41], [-0.64, 2.4, 18.97]], "relaxed_positions_A": [[4.13, 2.59, 6.74], [-0.14, 2.23, 7.26], [2.11, 0.34, 7.48], [-1.48, 3.86, 7.36], [0.08, 0.13, 7.35], [5.08, 0.1, 7.88], [4.03, 5.16, 8.07], [3.57, 1.56, 8.32], [1.96, 5.04, 8.14], [-0.09, 4.96, 8.46], [2.06, 3.03, 8.68], [5.08, 2.7, 9.28], [0.23, 0.84, 9.51], [3.09, 0.54, 10.06], [2.13, 5.6, 10.3], [1.65, 2.02, 10.5], [0.05, 5.46, 10.5], [-2.03, 5.32, 10.7], [0.21, 3.44, 11.07], [3.58, 6.79, 11.28], [5.16, 3.3, 11.29], [3.08, 3.18, 11.5], [5.3, 1.24, 11.77], [1.19, 0.94, 12.26], [0.19, 6.07, 12.52], [3.12, 5.78, 13.03], [-1.72, 3.82, 13.31], [4.83, 0.22, 13.53], [3.21, 3.7, 13.52], [1.13, 3.55, 13.72], [3.38, 1.68, 14.07], [-0.29, 5.02, 14.28], [1.29, 1.55, 14.33], [6.23, 1.42, 14.6], [-1.76, 6.47, 14.71], [1.19, 6.15, 15.28], [3.3, 4.31, 15.52], [-0.7, 4.01, 16.09], [1.43, 2.07, 16.4], [-2.24, 5.48, 16.42], [-0.62, 1.98, 16.79], [4.34, 1.77, 16.75], [3.32, 6.9, 17.03], [2.9, 3.23, 17.33], [1.3, 6.78, 17.42], [-0.75, 6.71, 17.31], [1.43, 4.69, 17.78], [4.44, 4.4, 18.06], [-0.63, 4.16, 29.18], [4.56, 2.42, 28.26], [-0.71, 2.42, 26.27], [4.64, 4.17, 25.32], [4.56, 2.42, 23.38], [-0.6, 4.16, 22.4], [1.15, 4.01, 20.37], [-0.55, 5.84, 19.75], [2.89, 4.16, 29.18], [1.05, 2.42, 28.26], [2.8, 2.42, 26.27], [1.13, 4.17, 25.32], [1.04, 2.42, 23.36], [2.86, 4.15, 22.4], [4.65, 3.98, 20.54], [2.98, 5.92, 19.76], [2.71, 0.67, 29.18], [-2.3, 5.91, 28.26], [-0.54, 5.91, 26.27], [0.96, 0.67, 25.32], [-2.3, 5.91, 23.36], [2.7, 0.69, 22.4], [4.46, 0.71, 20.45], [2.77, 2.29, 19.3], [6.23, 0.67, 29.18], [1.22, 5.91, 28.26], [2.97, 5.91, 26.27], [4.47, 0.67, 25.32], [1.21, 5.91, 23.36], [6.23, 0.69, 22.41], [0.93, 0.72, 20.42], [-0.69, 2.38, 19.08]], "largest_force_eV_per_A": 0.069}, "notes_on_the_results": {"warnings": ["Alone, the slab of NbAs has rearranged, moving an atom of Nb by 2.1 Å. Its bare levels are that slab's, and the work is measured against it.", "The new slab is one more start, and not a search of the face's reconstructions, and the second joined cell is one more placing. A lower joined cell would have a higher work, and could have another line-up and dipole. The comparison with measurements had each search's own bare slabs and joined cell, so it doesn't test a work that is found this way.", "The pairs of endings were ranked before this one was started again, and another could come first if it were too. The standard errors don't allow for that."]}, "run_times": ["structure search with the learned potential PET-MAD and D3 (80 atoms): 107 s on 16 vCPUs (Intel Xeon).", "r²SCAN+rVV10 relaxation of a slab in our DFT code, 7 runs (32 to 80 atoms): 32 to 235 s each on 16 vCPUs (AMD EPYC, Intel Xeon).", "r²SCAN+rVV10 single point of a slab in our DFT code, 7 runs (32 to 80 atoms): 45 to 408 s each on 16 vCPUs (AMD EPYC, Intel Xeon).", "r²SCAN+rVV10 single point of a slab in our DFT code, 2 runs (80 atoms): 120 to 231 s each on 16 vCPUs (AMD EPYC).", "r²SCAN+rVV10 single point of a slab in our DFT code, 3 runs (32 to 48 atoms): 50 to 134 s each on 8 vCPUs (AMD EPYC, Intel Xeon).", "r²SCAN+rVV10 relaxation of a slab in our DFT code (32 atoms): 135 s on 8 vCPUs (Intel Xeon).", "search of a film's placings with the learned potential PET-MAD and D3 (80 atoms): 56 s on 16 vCPUs (Intel Xeon).", "r²SCAN+rVV10 relaxation of a slab in our DFT code (80 atoms): 247 s on 16 vCPUs (AMD EPYC)."]}